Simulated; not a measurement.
{"formula": "NaTl2Ni2F7", "space_group": "I4/mmm", "property": "magnetic ground state among collinear orders", "method": {"name": "r²SCAN+U (U = 2.4 eV on Ni)", "program": "dft", "known_error": "On oxides and halides with a U in our tests, it told rightly whether a magnet has a net moment or is an antiferromagnet in 158 of 184, missed measured ordered moments by 0.3 μB on average, and gave an order to 10 of 11 that really have none. Its competing phases and elements may have used any of our builds. Put on one zero, their energies agreed within 0.13 meV per atom in nine of ten, but about one magnetic run in fifty ended in another state."}, "notes": ["The moments are spins alone, and a site's is that within a sphere whose radius is about 0.4 of its atom's shortest bond.", "The values with spin–orbit coupling rest on a further run, with no atom moved and the spins started along c. All the others leave it out.", "In our tests on five chlorides and bromides, the gap in r²SCAN with a U was up to 1.5 eV too narrow. We have tested no fluoride, whose gap may be several eV too narrow.", "With spin–orbit coupling a gap in r²SCAN+U is usually too narrow, so it needn't be nearer the real one than the gap without."], "caution": "Some of these results are doubtful; see the notes after them.", "values": {"magnetic_order": "antiferromagnetic", "kind_of_order_is_decided_in_this_method": true, "net_moment_μB_per_formula_unit": 0.0, "site_moments_μB": {"Ni": [1.72, -1.72]}, "with_spin_orbit": {"sizes_of_spin_moments_μB": {"Ni": 1.72}}, "without_it_on_the_same_k_points": {"sizes_of_spin_moments_μB": {"Ni": 1.72}}, "list_of_orders": [{"order": "the ground state's order (spins opposed in all of the Ni–Ni pairs at 3.94 Å, all at 4.01 Å and half at 7.57 Å)", "energy_meV_per_magnetic_atom": -62}, {"order": "spins opposed in none of the Ni–Ni pairs at 3.94 Å, all at 4.01 Å and half at 7.57 Å", "energy_meV_per_magnetic_atom": -50}, {"order": "spins opposed in all of the Ni–Ni pairs at 3.94 Å, half at 4.01 Å and half at 7.57 Å", "energy_meV_per_magnetic_atom": -39}, {"order": "spins opposed in none of the Ni–Ni pairs at 3.94 Å, half at 4.01 Å and half at 7.57 Å", "energy_meV_per_magnetic_atom": -25}, {"order": "parallel spins", "energy_meV_per_magnetic_atom": 0}]}, "structure": {"cell": {"a": 3.999, "c": 21.936}, "sites": [["Na", "2a", 0, 0, 0], ["Tl", "4e", 0, 0, 0.1837], ["Ni", "4e", 0, 0, 0.4106], ["F", "2b", 0, 0, 0.5], ["F", "4e", 0, 0, 0.3198], ["F", "8g", 0, 0.5, 0.0861]], "relaxed_in": "r²SCAN+U (U = 2.4 eV on Ni)", "starting_structure": "a calculated one from the Alexandria database"}, "ground_state": {"method": "r²SCAN+U", "program": "dft", "energy_above_hull_meV_per_atom": 28}, "notes_on_the_results": {"notes": ["By their coarse meshes of k-points, the list's energies can be several meV off.", "Spins are opposed in all of the Ni–Ni pairs at 3.92 Å and in all at 4.00 Å. The pairs that F bridges at over 140° are Ni–F–Ni at 3.92 Å (180°) and 4.00 Å (176°), all opposed.", "This is the lowest state found from nine collinear starts. The list's distances and energies, per Ni, are from rougher runs with fewer k-points, on the structure relaxed from parallel spins. With the two compared states relaxed and with the full k-points, this state lies 63 meV per Ni below parallel spins. The list leaves out further states, from −14.6 up."]}}